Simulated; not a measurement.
{"material": "amorphous SiO₂/largely crystalline HfO₂ with an oxide layer of 50% Sc and 50% Y", "family": "dipole layers between amorphous silica and largely crystalline hafnia", "design": {"dopant": "Y", "codopant": "Sc", "share": 50}, "added_cations_1e14_per_cm2": {"Sc": 3.63, "Y": 3.63}, "method": "Learned potentials made this structure. NEP89 quenched the two films, and PET-MAD relaxed them, and then, with every mass set to 25 u, melted the middle of the stack at 5000 K, held it at 3200 K for 4.5 ps, cooled it to 1400 K in 9 ps and then to 100 K, and relaxed it. r²SCAN at 500 eV (PAW, Γ point, dipole correction) then relaxed it for up to 12 steps, towards 0.12 eV/Å. Atoms tagged 0 stayed where the potentials put them, and those tagged 2 moved as one body. The undoped stacks' and crystalline oxides' values were calculated beforehand in the DFT code, with the same PAW files. A threshold shift is the vacuum step of a blank, which is the same stack with a layer of HfO₂, less this stack's.", "check_against_measurements": "This method missed its check: for six elements, differences between mean shifts were 0.32 V off, where 0.25 was allowed and predicting no change gives 0.44. That supports a large change's direction, and not its size. The other quantities are unchecked. Measured with Sc alone, in other stacks: −0.05 V for a whole film of its oxide, with fixed charge taken out (Adachi et al., ECS Transactions 11(4), 157, 2007). Measured with Y alone, in other stacks: −0.14 V for 0.1 nm of its oxide, and −0.22 V for 0.7 nm (Zheng et al., IEEE Transactions on Electron Devices, 2022).", "limits": "There is no silicon channel, gate metal or fixed charge, and the layer was put at the interface by hand. The potentials have no explicit long-range electrostatics. PET-MAD's energies favour large dipoles more than r²SCAN's do, so it probably exaggerates differences between layers. The slab's free faces can set its gap. The melt's height is fixed by an assumed volume for each oxide, which the added thickness mostly repeats.", "note": "This is one small glass. Its step scatters from glass to glass by 0.6 to 1.2 V, depending on the layer, so only the mean of many is a prediction. A state's shares are as the DFT code divides it among the atoms, and another division would give other shares.", "zero_of_the_shifts": "The blank only adds HfO₂ to HfO₂, which should shift nothing, yet its vacuum step lies 0.26 ± 0.05 V from that of the stack with no layer, for an unknown cause. So the zero of these shifts is unsure by about that much, and those from the blank were mostly more negative than the measured ones.", "threshold_shift_of_all_cells_V": {"mean": -0.287, "standard_error": 0.081, "cells": 128, "mean_from_the_stack_with_no_layer": -0.023}, "r2SCAN": {"vacuum_step_hafnia_less_silica_eV": -2.645, "slab_gap_eV": 3.318, "highest_filled_state_shares": {"O": 0.94, "Si": 0.03, "Hf": 0.0, "Sc": 0.02, "Y": 0.01}, "lowest_empty_state_shares": {"O": 0.38, "Si": 0.0, "Hf": 0.62, "Sc": 0.0, "Y": 0.0}, "threshold_shift_V": 1.555, "largest_force_left_eV_per_angstrom": 0.069, "dopants": {"Sc": {"effective_coordination_number": 4.36, "oxygen_bond_angstrom": 2.035, "share_of_its_oxygens_on_Si": 0.47, "share_of_its_oxygens_on_Hf": 0.47}, "Y": {"effective_coordination_number": 5.16, "oxygen_bond_angstrom": 2.262, "share_of_its_oxygens_on_Si": 0.5, "share_of_its_oxygens_on_Hf": 0.6}}, "Si_O_Si_bridges": 40, "oxygens_on_one_Si": 17, "O_O_bonds": 0}, "structure_from_the_learned_potentials": {"cell_angstrom": [10.5, 10.5, 29.0], "elements": "O O O Si O O Si Si O O O O O O Si O O Si Si O O O Si O O Si Si Si Si O O O Si Si O O O O O O O O O Si O Si O O O O O O Si Si Si O Si O Si O Si O O Si O Si Si O O O O O O O Hf Hf O O O Hf O O O Hf O Hf Hf O O O O Hf O Hf O O Hf O Hf O Hf O O Hf O Hf O O O O O O Hf O O O O Hf Hf Hf O O O O O Hf O Hf O O O Hf Hf Hf O O Hf O Hf O O O O O Sc O O O Sc O O O O O Y O O Y O Y O Sc Sc Y", "tags": "01010100010011000111100111110000001010000111001100110011100000001111001121211112211112222111111121111222212212222111221122211112121121122122112111111111111111111111", "positions_angstrom": [[1.491, 1.993, 8.926], [2.164, 4.332, 10.303], [9.067, 2.102, 5.42], [5.022, 5.197, 15.717], [9.126, 8.83, 7.578], [3.218, 0.362, 12.999], [10.117, 4.784, 8.302], [3.852, 3.66, 6.589], [1.049, 8.034, 7.645], [2.557, 7.477, 10.195], [8.272, 7.332, 5.578], [5.706, 0.946, 8.147], [7.409, 2.317, 9.693], [0.42, 10.154, 8.944], [5.2, 6.271, 7.204], [8.322, 10.027, 5.383], [3.523, 3.583, 8.149], [0.649, 0.941, 9.878], [1.201, 3.456, 13.963], [0.033, 2.48, 13.381], [7.243, 7.793, 10.98], [2.605, 4.09, 5.677], [10.39, 8.672, 8.58], [1.102, 0.479, 11.35], [8.679, 3.921, 14.521], [8.787, 3.0, 10.313], [5.78, 8.383, 11.406], [8.883, 2.868, 13.35], [1.323, 4.971, 6.051], [8.034, 4.657, 5.774], [4.728, 7.453, 6.198], [4.507, 6.543, 8.651], [7.152, 0.854, 8.898], [3.943, 8.838, 6.494], [4.681, 8.455, 14.536], [4.949, 4.838, 6.499], [9.597, 4.388, 9.811], [9.481, 3.463, 7.598], [6.614, 1.457, 5.701], [8.233, 0.871, 7.679], [0.058, 4.29, 5.312], [7.568, 10.072, 9.79], [2.609, 2.771, 13.531], [3.814, 7.888, 9.298], [1.112, 4.947, 7.68], [1.286, 8.006, 6.032], [9.775, 1.741, 10.251], [3.408, 2.199, 10.798], [4.82, 10.1, 6.067], [6.773, 6.34, 7.465], [8.481, 3.393, 11.873], [9.647, 8.091, 9.904], [9.26, 3.594, 5.981], [5.319, 1.043, 6.557], [2.677, 3.035, 9.501], [5.998, 9.669, 12.311], [3.521, 1.815, 12.396], [9.29, 6.03, 7.662], [9.034, 8.709, 5.953], [0.013, 8.662, 5.304], [8.076, 6.075, 6.581], [2.578, 8.879, 5.643], [1.52, 6.485, 5.554], [8.101, 0.973, 6.056], [4.93, 8.732, 10.098], [4.515, 7.116, 13.716], [8.39, 8.894, 10.641], [8.998, 9.567, 11.952], [3.565, 8.89, 8.073], [4.25, 2.17, 6.161], [4.992, 2.205, 12.993], [0.587, 1.968, 18.011], [7.074, 5.501, 22.99], [10.28, 4.343, 18.329], [4.362, 5.738, 23.09], [4.79, 9.056, 19.439], [2.847, 1.014, 19.722], [3.092, 9.128, 18.319], [2.825, 6.916, 13.683], [4.478, 1.836, 23.129], [8.386, 0.387, 23.132], [2.698, 0.425, 16.113], [0.39, 9.523, 14.291], [9.166, 5.838, 19.309], [2.586, 4.016, 19.685], [7.143, 7.429, 22.303], [1.58, 3.694, 21.52], [5.44, 7.451, 23.523], [0.16, 3.619, 23.109], [8.742, 0.364, 18.49], [5.403, 7.157, 19.068], [1.808, 5.945, 15.278], [0.194, 7.325, 19.459], [1.904, 0.406, 17.98], [8.407, 1.495, 20.778], [1.869, 7.816, 16.043], [9.736, 9.209, 22.925], [2.712, 6.878, 19.972], [4.15, 5.546, 19.4], [7.967, 4.019, 19.799], [9.32, 2.275, 19.045], [8.202, 8.187, 23.696], [8.489, 6.312, 21.159], [9.352, 5.238, 22.683], [5.869, 2.085, 21.696], [1.73, 3.728, 17.772], [2.892, 2.245, 22.047], [5.072, 5.526, 21.275], [0.724, 10.271, 19.828], [2.508, 5.151, 22.527], [3.157, 0.128, 23.289], [8.661, 9.142, 21.214], [6.564, 4.007, 21.541], [2.071, 5.733, 17.523], [3.469, 9.429, 21.031], [4.775, 4.878, 17.668], [10.435, 6.898, 23.169], [4.351, 9.065, 22.759], [6.906, 7.629, 17.332], [9.615, 9.242, 19.29], [4.809, 3.786, 23.604], [5.67, 0.146, 23.249], [8.197, 3.426, 22.588], [3.429, 4.668, 15.586], [0.201, 5.228, 21.068], [6.6, 3.851, 17.832], [5.444, 3.738, 19.713], [9.563, 1.93, 22.466], [8.298, 2.741, 17.318], [0.384, 0.481, 23.077], [8.29, 7.66, 18.847], [4.524, 1.983, 19.276], [7.006, 0.246, 21.624], [1.756, 7.631, 18.166], [8.204, 8.79, 16.242], [3.055, 7.479, 22.985], [1.865, 0.349, 21.556], [5.952, 3.836, 15.828], [1.472, 6.956, 21.778], [5.976, 8.9, 21.356], [0.352, 2.19, 20.859], [7.935, 5.5, 17.521], [1.014, 8.925, 21.892], [5.994, 9.365, 17.775], [10.265, 0.219, 12.786], [5.77, 1.948, 17.717], [0.395, 9.206, 17.552], [5.694, 6.585, 16.264], [10.159, 8.418, 15.742], [1.177, 4.985, 13.435], [5.871, 0.769, 15.178], [5.132, 5.683, 14.114], [3.21, 2.354, 17.622], [5.614, 0.399, 19.89], [2.387, 5.943, 11.588], [10.27, 6.307, 15.748], [0.98, 3.749, 15.632], [7.224, 0.419, 16.805], [4.861, 7.206, 12.117], [4.254, 2.148, 15.482], [8.335, 1.348, 13.532], [6.358, 0.767, 13.274], [9.328, 4.539, 16.229], [2.738, 9.437, 14.533]]}, "structure_after_r2SCAN": {"cell_angstrom": [10.5, 10.5, 29.0], "elements": "O O O Si O O Si Si O O O O O O Si O O Si Si O O O Si O O Si Si Si Si O O O Si Si O O O O O O O O O Si O Si O O O O O O Si Si Si O Si O Si O Si O O Si O Si Si O O O O O O O Hf Hf O O O Hf O O O Hf O Hf Hf O O O O Hf O Hf O O Hf O Hf O Hf O O Hf O Hf O O O O O O Hf O O O O Hf Hf Hf O O O O O Hf O Hf O O O Hf Hf Hf O O Hf O Hf O O O O O Sc O O O Sc O O O O O Y O O Y O Y O Sc Sc Y", "tags": "01010100010011000111100111110000001010000111001100110011100000001111001121211112211112222111111121111222212212222111221122211112121121122122112111111111111111111111", "positions_angstrom": [[1.491, 1.993, 8.926], [2.185, 4.262, 10.305], [9.067, 2.102, 5.42], [5.415, 5.11, 15.581], [9.126, 8.83, 7.578], [3.435, 0.292, 12.684], [10.117, 4.784, 8.302], [3.852, 3.66, 6.589], [1.049, 8.034, 7.645], [2.684, 7.529, 10.266], [8.272, 7.332, 5.578], [5.706, 0.946, 8.147], [7.42, 2.304, 9.702], [0.414, 10.185, 8.8], [5.2, 6.271, 7.204], [8.322, 10.027, 5.383], [3.523, 3.583, 8.149], [0.662, 0.906, 9.792], [1.591, 3.445, 13.725], [0.365, 2.539, 13.136], [7.421, 7.808, 10.984], [2.605, 4.09, 5.677], [10.39, 8.672, 8.58], [1.198, 0.382, 11.205], [9.091, 4.064, 14.353], [8.822, 2.951, 10.297], [5.933, 8.365, 11.309], [9.211, 2.877, 13.327], [1.323, 4.971, 6.051], [8.034, 4.657, 5.774], [4.728, 7.453, 6.198], [4.507, 6.543, 8.651], [7.152, 0.854, 8.898], [3.943, 8.838, 6.494], [5.057, 8.328, 14.447], [4.949, 4.838, 6.499], [9.593, 4.356, 9.815], [9.481, 3.463, 7.598], [6.614, 1.457, 5.701], [8.233, 0.871, 7.679], [0.058, 4.29, 5.312], [7.582, 10.089, 9.795], [2.986, 2.721, 13.315], [3.882, 7.924, 9.29], [1.112, 4.947, 7.68], [1.286, 8.006, 6.032], [9.803, 1.686, 10.233], [3.607, 2.173, 10.605], [4.82, 10.1, 6.067], [6.773, 6.34, 7.465], [8.528, 3.192, 11.895], [9.751, 8.22, 9.994], [9.26, 3.594, 5.981], [5.319, 1.043, 6.557], [2.7, 3.003, 9.458], [6.052, 9.634, 12.249], [3.833, 1.731, 12.155], [9.29, 6.03, 7.662], [9.034, 8.709, 5.953], [0.013, 8.662, 5.304], [8.076, 6.075, 6.581], [2.578, 8.879, 5.643], [1.52, 6.485, 5.554], [8.101, 0.973, 6.056], [5.091, 8.716, 10.003], [4.815, 7.044, 13.582], [8.47, 9.003, 10.681], [8.912, 9.822, 11.996], [3.565, 8.89, 8.073], [4.25, 2.17, 6.161], [5.342, 2.046, 12.712], [1.231, 2.054, 17.705], [7.7, 5.558, 22.66], [10.916, 4.395, 18.028], [4.988, 5.795, 22.76], [5.408, 9.099, 19.101], [3.478, 1.064, 19.436], [3.702, 9.196, 17.997], [3.129, 6.971, 13.496], [5.105, 1.893, 22.8], [9.012, 0.444, 22.802], [3.14, 0.472, 15.767], [0.804, 9.516, 14.047], [9.8, 5.886, 18.996], [3.224, 4.058, 19.356], [7.77, 7.486, 21.974], [2.206, 3.751, 21.191], [6.067, 7.508, 23.193], [0.786, 3.676, 22.779], [9.343, 0.448, 18.114], [6.016, 7.186, 18.714], [2.223, 5.961, 15.074], [0.807, 7.414, 19.216], [2.508, 0.482, 17.695], [9.046, 1.525, 20.448], [2.326, 7.85, 15.798], [10.363, 9.266, 22.595], [3.347, 6.951, 19.673], [4.748, 5.609, 19.116], [8.628, 4.049, 19.528], [9.952, 2.344, 18.717], [8.829, 8.244, 23.367], [9.116, 6.368, 20.829], [9.979, 5.295, 22.354], [6.496, 2.142, 21.367], [2.433, 3.772, 17.399], [3.519, 2.302, 21.718], [5.699, 5.582, 20.945], [1.316, 10.356, 19.511], [3.134, 5.208, 22.197], [3.783, 0.185, 22.959], [9.288, 9.199, 20.885], [7.19, 4.064, 21.212], [2.58, 5.824, 17.273], [4.089, 9.475, 20.711], [5.264, 4.895, 17.364], [11.062, 6.955, 22.84], [4.978, 9.122, 22.429], [7.462, 7.63, 16.993], [10.188, 9.337, 18.956], [5.436, 3.843, 23.274], [6.296, 0.203, 22.92], [8.824, 3.482, 22.258], [3.764, 4.502, 15.523], [0.831, 5.284, 20.744], [7.175, 3.86, 17.474], [6.087, 3.817, 19.367], [10.19, 1.987, 22.137], [8.91, 2.833, 16.993], [1.011, 0.538, 22.747], [8.949, 7.723, 18.437], [5.166, 2.027, 19.001], [7.632, 0.302, 21.294], [2.328, 7.725, 17.895], [8.7, 8.83, 15.875], [3.682, 7.536, 22.655], [2.492, 0.406, 21.226], [6.351, 3.743, 15.554], [2.098, 7.013, 21.448], [6.603, 8.957, 21.026], [0.974, 2.265, 20.534], [8.502, 5.528, 17.286], [1.64, 8.982, 21.563], [6.603, 9.398, 17.457], [10.504, 0.246, 12.719], [6.474, 1.944, 17.505], [0.956, 9.274, 17.269], [6.342, 6.44, 15.937], [10.647, 8.423, 15.513], [1.637, 4.976, 13.226], [6.294, 0.701, 14.864], [5.276, 5.555, 13.963], [3.86, 2.304, 17.333], [6.216, 0.425, 19.607], [2.875, 5.846, 11.454], [10.76, 6.339, 15.504], [1.371, 3.728, 15.378], [7.82, 0.463, 16.377], [5.117, 7.088, 11.97], [4.684, 2.081, 15.098], [8.763, 1.376, 13.79], [6.862, 0.698, 12.983], [9.899, 4.548, 16.033], [3.139, 9.414, 14.255]]}, "run_times": ["melt and quench of 2 cells with the learned potential PET-MAD, 64 runs (164 atoms): 2,066 to 5,312 s each on 4 vCPUs (AMD EPYC, Intel Xeon).", "r²SCAN relaxation, 128 runs (164 atoms): 88 to 698 s each on 16 vCPUs (AMD EPYC, Intel Xeon).", "HSE06 single point, 4 runs (164 atoms): 453 to 908 s each on 16 vCPUs (AMD EPYC, Intel Xeon)."]}